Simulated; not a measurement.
{"formula": "Rh5IrZn6", "space_group": "Cmmm", "property": "Bader charges", "method": {"name": "r²SCAN, with Bader's analysis of the density", "program": "our DFT code", "known_error": "In our tests on over 100 crystals, our DFT code's and VASP's mean charges of an element differed by 0.01 e in the median, and by about 0.3 e at most, in perchlorates, where our DFT code's match a calculation with all the electrons."}, "notes": ["A Bader charge is not an oxidation state: in a salt it's usually smaller, and in an alloy it also counts how the atoms share the space.", "Our own script averages the atoms' charges, and gives any maximum of the density on a bond between two like atoms of a non-metal or metalloid to those atoms.", "Electrons between the atoms, as in an electride, count as an atom's unless the density has a maximum there.", "The values leave out spin–orbit coupling."], "values": {"mean_charges_e": {"Rh": -0.45, "Ir": -0.74, "Zn": 0.49}, "mean_basin_volumes_Å3": {"Rh": 16.1, "Ir": 18.2, "Zn": 10.3}}, "structure": {"cell": {"a": 4.226, "b": 12.678, "c": 5.976}, "sites": [["Rh", "2a", 0, 0, 0], ["Rh", "4i", 0, 0.3326, 0], ["Rh", "4j", 0, 0.334, 0.5], ["Ir", "2d", 0, 0, 0.5], ["Zn", "4l", 0, 0.5, 0.2478], ["Zn", "8n", 0, 0.1671, 0.2501]], "relaxed_in": "r²SCAN", "starting_structure": "a calculated one from the Alexandria database"}, "ground_state": {"method": "r²SCAN", "program": "our DFT code", "energy_above_hull_meV_per_atom": 15, "magnetic_order": "none"}, "run_times": {"this_property": ["Our DFT code, r²SCAN single point with Bader charges (12 atoms, 540 k-points): 49 s on 4 vCPUs (AMD EPYC)."]}}